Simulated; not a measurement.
{"material": "amorphous Si₆₈Mg₃₂ oxide", "family": "silicate glasses and oxynitrides", "design": {"base": "Si", "second": "Mg", "second_percent": 32, "third": null, "third_percent": 0, "fourth": null, "fourth_percent": 0, "nitrogen": 0}, "nominal_atomic_percent": {"Mg": 11.94, "O": 62.69, "Si": 25.37}, "method": "One cell of this glass, which learned potentials quenched from the melt and DFT then relaxed. One cell's values scatter about the glass's. Springs kept the hot anions from pairing. So fast a quench leaves more disorder than a real glass has, and the composition may really crystallise or unmix. VASP then calculated the cells in r²SCAN+rVV10 at one k-point, without spin. A cell counts as relaxed if no force is over 0.15 eV/Å. A learned potential proposes how the ions follow a strain or a field, and directions in which it slides are pinned. That can leave one cell's modulus a fifth too high. The moduli are Voigt's averages, an upper bound. Neighbours are counted within 1.32 times the cation's usual distance to its three nearest anions, and their means are over the cations. The mean bond length averages each kind of bond's median. The formation energy is from the elements' crystals and molecules, whose runs had their own cutoff and k-meshes, with no correction. The electrons' responses are plain r²SCAN's. The spectrum is of independent electrons on a finer mesh, with the empty bands raised by HSE06's shift. Tauc's line is fitted where α is 30,000 to 200,000 per cm, and no gap is given where it ends well below the cells' lowest transitions. The index is at 633 nm, from ε∞ in a finite field, with that spectrum's dispersion.", "check_against_measurements": {"summary": "Against measurements on dense films and bulk glasses of oxides and oxynitrides, this method's mean error, and its root-mean-square error in a change, were: density 1% low and 5% (45 cases); Young's modulus 18% low and 21% (29 cases); index 1% high and 3% (34 cases); dielectric constant κ 3% low and 37% (76 cases); Tauc gap 13% low and 23% (31 cases, and 1 with no value). Over amorphous materials of all sorts, they were 1% high and 2% for 50 bond lengths, and 1% high and 13% for 53 coordination numbers. No formation energy or thermal conductivity was compared.", "properties": {"density": {"bar": "met", "least_change_taken_as_resolved": "12%"}, "Young's modulus": {"bar": "missed, with an error in a change of 21% (23% among films), against a bar of 11% and 64% for predicting no change", "least_change_taken_as_resolved": "26%"}, "refractive index": {"bar": "missed, with an error in a change of 4.1% among films, against a bar of 3.5% and 19% for predicting no change", "least_change_taken_as_resolved": "7%"}, "dielectric constant κ": {"bar": "missed, with an error in a change of 37% (45% among films), against a bar of 15% and 90% for predicting no change", "least_change_taken_as_resolved": "45%"}, "Tauc gap": {"bar": "missed, with an error in a change of 23%, against a bar of 9% and 39% for predicting no change", "least_change_taken_as_resolved": "26%"}, "mean bond length": {"bar": "missed, with an error in a change of 2.7% among films, against a bar of 2% and 22% for predicting no change", "least_change_taken_as_resolved": "4%"}, "mean coordination number": {"bar": "missed, with an error in a change of 13% (15% among films), against a bar of 10% and 69% for predicting no change", "least_change_taken_as_resolved": "17%"}}}, "atoms_in_the_cell": {"Mg": 12, "O": 64, "Si": 26}, "density_g_per_cm3": 2.573, "youngs_modulus_gpa": 77.888, "mean_coordination": 4.105, "mean_bond_length_angstrom": 1.745, "formation_energy_ev_per_atom": -2.982, "static_dielectric_constant": 5.974, "refractive_index": 1.545, "tauc_gap_ev": 6.356, "bulk_modulus_gpa": 54.37, "shear_modulus_gpa": 30.877, "electronic_dielectric_constant": 2.358, "hse06_gap_between_levels_at_gamma_ev": 5.966, "failures": [], "structure_from_the_learned_potential": {"cubic_cell_side_angstrom": 10.981, "positions_angstrom": {"Mg": [[1.035, 4.481, 6.677], [5.875, 0.068, 10.35], [8.839, 3.054, 5.737], [9.04, 6.939, 10.507], [1.267, 0.077, 4.656], [5.949, 2.347, 3.752], [8.138, 4.575, 9.064], [3.061, 5.742, 4.321], [8.964, 10.09, 0.745], [2.256, 1.71, 6.932], [3.489, 9.681, 8.181], [2.997, 8.566, 3.957]], "O": [[2.71, 8.076, 10.399], [8.699, 2.531, 1.189], [10.365, 6.533, 0.779], [8.678, 8.843, 10.137], [5.474, 5.017, 6.093], [1.175, 3.008, 7.983], [6.128, 1.796, 8.127], [2.26, 1.755, 4.843], [3.828, 0.501, 7.583], [1.027, 5.097, 9.47], [8.111, 2.464, 9.559], [7.902, 2.681, 3.886], [4.591, 8.344, 1.212], [5.003, 6.831, 10.179], [6.847, 10.34, 0.891], [0.786, 6.337, 7.27], [4.745, 9.515, 9.747], [10.011, 10.279, 8.252], [6.424, 9.641, 5.639], [3.887, 10.007, 4.883], [10.374, 10.935, 4.439], [10.192, 9.059, 2.499], [1.884, 2.845, 10.582], [1.525, 9.928, 8.934], [5.498, 1.137, 5.614], [0.751, 9.449, 0.512], [9.68, 0.589, 10.789], [7.563, 10.922, 8.955], [6.293, 3.749, 1.437], [8.788, 8.803, 4.86], [7.974, 4.476, 6.819], [1.784, 4.164, 3.921], [8.566, 1.638, 6.997], [4.048, 5.225, 8.312], [0.511, 8.76, 6.674], [3.868, 4.028, 0.724], [2.963, 8.041, 7.387], [5.829, 0.216, 3.39], [10.374, 3.167, 10.11], [6.595, 5.949, 8.302], [8.367, 4.801, 2.445], [1.429, 7.447, 2.118], [2.338, 2.437, 2.176], [2.825, 4.908, 6.067], [10.375, 3.15, 3.042], [1.47, 4.875, 1.326], [10.593, 4.052, 5.443], [4.266, 3.287, 3.837], [4.237, 7.078, 3.464], [8.052, 8.768, 7.496], [7.168, 6.995, 5.876], [8.284, 10.5, 2.878], [1.083, 0.251, 6.698], [4.067, 2.902, 6.995], [10.894, 5.724, 3.279], [1.707, 9.797, 3.113], [5.72, 4.174, 9.927], [0.307, 7.725, 9.473], [6.296, 6.352, 1.897], [5.212, 1.738, 0.012], [7.784, 5.473, 10.888], [9.571, 5.929, 8.849], [1.982, 7.273, 5.028], [6.325, 8.706, 3.009]], "Si": [[4.939, 1.531, 7.108], [6.879, 5.626, 6.691], [5.354, 7.532, 2.41], [8.799, 3.237, 2.641], [0.134, 4.279, 3.939], [6.748, 10.177, 2.463], [1.313, 8.802, 10.123], [7.618, 8.562, 5.948], [2.753, 2.796, 3.727], [0.476, 10.089, 7.595], [0.808, 8.962, 2.089], [7.205, 5.129, 1.363], [8.613, 9.643, 8.738], [0.869, 3.473, 9.502], [4.305, 8.223, 10.613], [5.304, 5.581, 9.249], [5.24, 3.284, 0.256], [0.49, 6.114, 1.791], [1.678, 7.61, 6.566], [5.334, 10.605, 4.909], [0.142, 6.265, 8.793], [7.716, 1.465, 8.288], [9.474, 9.843, 3.808], [9.298, 2.101, 10.723], [2.352, 3.552, 0.982], [4.126, 4.534, 6.859]]}}, "structure_relaxed_by_dft": {"cubic_cell_side_angstrom": 10.971, "positions_angstrom": {"Mg": [[1.024, 4.47, 6.656], [5.853, 0.045, 10.352], [8.833, 3.044, 5.734], [9.015, 6.934, 10.489], [1.269, 0.085, 4.651], [5.951, 2.35, 3.763], [8.122, 4.572, 9.054], [3.036, 5.754, 4.306], [8.949, 10.078, 0.755], [2.253, 1.705, 6.924], [3.498, 9.673, 8.163], [3.006, 8.568, 3.98]], "O": [[2.704, 8.052, 10.393], [8.676, 2.516, 1.184], [10.354, 6.521, 0.757], [8.664, 8.84, 10.134], [5.474, 4.998, 6.091], [1.164, 3.003, 7.967], [6.142, 1.856, 8.09], [2.254, 1.763, 4.845], [3.843, 0.506, 7.59], [1.024, 5.09, 9.468], [8.109, 2.467, 9.551], [7.903, 2.669, 3.889], [4.584, 8.335, 1.22], [5.006, 6.813, 10.188], [6.839, 10.325, 0.891], [0.782, 6.321, 7.263], [4.741, 9.49, 9.733], [9.993, 10.286, 8.247], [6.428, 9.648, 5.646], [3.888, 10.013, 4.892], [10.369, 10.947, 4.428], [10.196, 9.04, 2.512], [1.894, 2.829, 10.565], [1.523, 9.921, 8.928], [5.496, 1.156, 5.61], [0.759, 9.442, 0.52], [9.666, 0.574, 10.771], [7.532, 10.919, 8.941], [6.284, 3.747, 1.432], [8.788, 8.797, 4.865], [7.974, 4.47, 6.819], [1.782, 4.162, 3.911], [8.589, 1.631, 7.0], [4.035, 5.229, 8.305], [0.479, 8.739, 6.685], [3.87, 4.031, 0.709], [2.946, 8.038, 7.374], [5.833, 0.227, 3.394], [10.371, 3.156, 10.111], [6.587, 5.953, 8.292], [8.365, 4.787, 2.443], [1.434, 7.429, 2.106], [2.349, 2.428, 2.172], [2.813, 4.922, 6.054], [10.378, 3.139, 3.009], [1.468, 4.86, 1.318], [10.577, 4.038, 5.421], [4.27, 3.287, 3.841], [4.23, 7.071, 3.474], [8.039, 8.756, 7.5], [7.151, 6.994, 5.866], [8.285, 10.477, 2.868], [1.104, 0.232, 6.686], [4.038, 2.907, 6.988], [10.881, 5.72, 3.266], [1.72, 9.785, 3.12], [5.724, 4.16, 9.9], [0.304, 7.722, 9.46], [6.301, 6.352, 1.907], [5.21, 1.728, 10.966], [7.771, 5.467, 10.875], [9.555, 5.921, 8.839], [1.958, 7.277, 5.015], [6.313, 8.704, 3.023]], "Si": [[4.935, 1.554, 7.105], [6.876, 5.622, 6.682], [5.348, 7.524, 2.419], [8.792, 3.22, 2.635], [0.131, 4.27, 3.917], [6.741, 10.169, 2.466], [1.313, 8.793, 10.117], [7.613, 8.557, 5.949], [2.756, 2.797, 3.724], [0.47, 10.078, 7.593], [0.819, 8.948, 2.094], [7.2, 5.124, 1.366], [8.596, 9.644, 8.735], [0.871, 3.464, 9.494], [4.298, 8.202, 10.609], [5.298, 5.574, 9.24], [5.241, 3.277, 0.244], [0.488, 6.103, 1.774], [1.656, 7.599, 6.559], [5.338, 10.61, 4.915], [0.138, 6.26, 8.788], [7.714, 1.474, 8.279], [9.475, 9.835, 3.813], [9.288, 2.092, 10.712], [2.36, 3.542, 0.975], [4.112, 4.539, 6.849]]}}, "run_times": ["melt and quench on the learned potential PET-MAD-S 1.6, 6 runs (99 to 102 atoms): 3,602 to 6,885 s each on 4 vCPUs (AMD EPYC, Intel Xeon).", "r²SCAN+rVV10 relaxation in VASP, 6 runs (99 to 102 atoms): 209 to 410 s each on 16 vCPUs (AMD EPYC, Intel Xeon).", "r²SCAN response to a field in VASP, 4 runs (99 to 102 atoms): 480 to 950 s each on 16 vCPUs (Intel Xeon).", "r²SCAN+rVV10 force constants in VASP, 4 runs (99 to 102 atoms): 357 to 541 s each on 16 vCPUs (AMD EPYC, Intel Xeon).", "r²SCAN+rVV10 elastic constants in VASP, 6 runs (99 to 102 atoms): 591 to 962 s each on 16 vCPUs (AMD EPYC, Intel Xeon).", "HSE06 levels in VASP, 4 runs (99 to 102 atoms): 97 to 183 s each on 16 vCPUs (AMD EPYC, Intel Xeon).", "r²SCAN optical spectrum in VASP, 4 runs (99 to 102 atoms): 313 to 469 s each on 16 vCPUs (Intel Xeon).", "r²SCAN response to a field in VASP (again, by damped steps, as the Born charges had missed their sum rule) (102 atoms): 2,446 s on 16 vCPUs (AMD EPYC)."]}